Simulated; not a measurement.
{"formula": "BiFeIO6", "space_group": "P-31c", "property": "Bader charges", "method": {"name": "r²SCAN, with Bader's analysis of the density", "program": "our DFT code", "known_error": "In our tests on over 100 crystals, our DFT code's and VASP's mean charges of an element differed by 0.01 e in the median, and by about 0.3 e at most, in perchlorates, where our DFT code's match a calculation with all the electrons."}, "notes": ["A Bader charge is not an oxidation state: in a salt it's usually smaller, and in an alloy it also counts how the atoms share the space.", "Our own script averages the atoms' charges, and gives any maximum of the density on a bond between two like atoms of a non-metal or metalloid to those atoms.", "The values leave out spin–orbit coupling.", "The remaining notes are on the crystal's structure and ground state.", "With spin–orbit coupling a gap in r²SCAN is usually too narrow, so it needn't be nearer the real one than the gap without.", "r²SCAN can choose the wrong magnetic order, or give one to a crystal that really has none."], "caution": "The crystal's structure or ground state is in some doubt; see the notes after the results.", "structure": {"cell": {"a": 5.285, "c": 9.913}, "sites": [["Bi", "2b", 0, 0, 0], ["Fe", "2c", "1/3", "2/3", 0.25], ["I", "2d", "2/3", "1/3", 0.25], ["O", "12i", 0.0075, 0.3698, 0.6409]], "relaxed_in": "r²SCAN", "starting_structure": "a calculated one from the Alexandria database"}, "values": {"mean_charges_e": {"Bi": 2.09, "Fe": 1.8, "I": 3.11, "O": -1.17}, "mean_basin_volumes_Å3": {"Bi": 18.1, "Fe": 7.9, "I": 10.4, "O": 13.9}}, "ground_state": {"method": "r²SCAN", "program": "our DFT code", "energy_above_hull_meV_per_atom": 104, "magnetic_order": "antiferromagnetic"}, "notes_on_the_results": {"notes": ["The remaining notes are on the crystal's structure and ground state.", "Without a U, the gap in r²SCAN of a compound with moments on an open d shell can be several times too narrow."]}, "run_times": {"this_property": ["Our DFT code, r²SCAN single point with Bader charges (18 atoms, 196 k-points, spin-polarised): 37 s on 16 vCPUs (Intel Xeon)."]}}